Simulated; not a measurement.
{"formula": "BiNi2ScO6", "space_group": "R3", "property": "band gap and magnetic moments under pressure", "method": {"name": "r²SCAN+U (U = 2.4 eV on Ni), from cells of slightly less and more volume with the shape and atoms relaxed, at 0 K", "program": "dft", "known_error": "In our tests of r²SCAN on nine mostly stiff crystals without moments, the gap's dE/d ln V was on average 1.0 eV from the measured one and its dE/dP 7 meV per GPa, though a soft crystal's error per GPa can be many times that, and those tests say nothing of a magnet's slopes."}, "notes": ["The slopes leave out spin–orbit coupling, which can change them.", "The remaining notes are on the crystal's structure and ground state.", "In our tests on oxides of divalent Mn or Ni, the gap in r²SCAN with a U was mostly too narrow, by up to 1.8 eV.", "r²SCAN+U can choose the wrong magnetic order, or give one to a crystal that really has none."], "caution": "Some of these results are doubtful; see the notes after them.", "structure": {"cell": {"a": 5.264, "c": 14.206}, "sites": [["Bi", "3a", 0, 0, 0], ["Ni", "3a", 0, 0, 0.2038], ["Ni", "3a", 0, 0, 0.7028], ["Sc", "3a", 0, 0, 0.4963], ["O", "9b", 0.0357, 0.6751, 0.7697], ["O", "9b", 0.0375, 0.3615, 0.2703]], "relaxed_in": "r²SCAN+U (U = 2.4 eV on Ni)", "starting_structure": "a calculated one from the Alexandria database"}, "values": {"gap_slope_with_pressure_meV_per_GPa": 2.9, "gap_slope_with_log_volume_eV": -0.49, "least_direct_gap_slope_with_log_volume_eV": -0.69, "log_moment_slope_with_log_volume": 0.1, "hydrostatic_bulk_modulus_GPa": 171}, "ground_state": {"method": "r²SCAN+U", "program": "dft", "energy_above_hull_meV_per_atom": 7, "band_gap_eV": 1.52, "band_gap_with_spin_orbit_eV": 1.54, "magnetic_order": "ferrimagnetic"}, "notes_on_the_results": {"notes": ["With 2% less and more volume (steps of 0.02 in ln V), and the shape and atoms relaxed, in the same magnetic order, the pressure changes by +3.55 and −3.27 GPa, which is a bulk modulus of 171 GPa. Each 1% of volume changes a by 0.29% and c by 0.43%.", "The r²SCAN+U gap changes by +6 meV when squeezed and by −14 meV when stretched, so dE/d ln V is −0.49 eV and dE/dP is 2.9 meV per GPa. The two sides differ, so that slope is rough.", "The least direct gap changes by +10 meV when squeezed and by −17 meV when stretched, so its dE/d ln V is −0.69 eV and its dE/dP is 4.0 meV per GPa. The two sides differ, so that slope is rough.", "The integral of the spin density's size, which is 0.38 μB per atom, changes by −0.20% when squeezed and by +0.18% when stretched, so d ln m/d ln V is 0.10.", "A slope of under 1 eV in the volume is within the method's error, so even its sign is unsure.", "The remaining notes are on the crystal's structure and ground state.", "Its opposed Ni moments are equal, as in an antiferromagnet, and it counts as ferrimagnetic only because no symmetry relates their sites."]}, "run_times": {"this_property": ["r²SCAN+U relaxation in a fixed cell, 5 runs (10 atoms, 7×7×7 k-mesh, spin-polarised): from 13 s (1 step) to 32 s (5 steps) on 16 vCPUs (AMD EPYC), summing to 1.8 min.", "r²SCAN+U single point with band energies, 3 runs (10 atoms, 7×7×7 k-mesh, bands at 53 k-points, spin-polarised): 14 to 16 s each on 16 vCPUs (AMD EPYC), summing to 44 s.", "Together these used 40 vCPU-minutes."]}}